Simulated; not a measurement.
{"formula": "SrBiInCl6", "space_group": "P-31c", "property": "orbital make-up of the electronic states", "method": {"name": "r²SCAN+rVV10, with Löwdin's projections of the states", "program": "our DFT code", "known_error": "In our tests on 61 crystals, our DFT code and VASP agreed within 0.05 eV on a centre and 1 point on a share nine times in ten, but another choice of orbitals often changes a share by 10 to 60% of itself, and typically moves a centre by 0.1 eV, or by 0.3 for an early metal's d and 0.7 for a metal's p."}, "notes": ["Our DFT code projects the states on free atoms' orbitals, made orthogonal by Löwdin's method, and our own script averages over energy, so counts and shares are approximate.", "A shell's centre is the mean energy of the middle 80% of its filled states, over all its element's atoms, and its marks are the means around their 10% and 90% points. Its count includes its share of the bonds, so a formally empty shell has one too.", "Energies are from the valence-band top, and states are counted down to −17 eV. A shell may have gaps between its marks, so its centre is a mean and needn't be a level. Weight in a distant band can pull a mark far out, and the centre too.", "The shares of the highest filled and the lowest empty state are means over any states that are degenerate with them. Those within 0.3 eV can differ, since a flatter band nearby can outweigh that state.", "The rest of the states lies in shells that aren't named, such as most elements' outer s, or in no orbital, as between the atoms. Most metals' empty p shells aren't projected on, so their neighbours' counts and shares take in part of that weight.", "The empty d shell of Sr is projected on for the shares, and not for the counts.", "The d shell of Sr is wide enough to take in part of the neighbours' states, so its weight in the filled states can be too high.", "These states are calculated without spin–orbit coupling, which would split Bi 6p and In 5p.", "The remaining notes are on the crystal's structure and ground state.", "Without spin–orbit coupling, the gap in r²SCAN+rVV10 of a compound of Pb, Bi or Po can be far wider than the real one, as it is in PbTe and Bi₂Te₃.", "With spin–orbit coupling a gap in r²SCAN+rVV10 is usually too narrow, so it needn't be nearer the real one than the gap without."], "structure": {"cell": {"a": 7.353, "c": 12.653}, "sites": [["Sr", "2c", "1/3", "2/3", 0.25], ["Bi", "2d", "2/3", "1/3", 0.25], ["In", "2b", 0, 0, 0], ["Cl", "12i", 0.0175, 0.3729, 0.6284]], "relaxed_in": "r²SCAN+rVV10", "starting_structure": "a calculated one from the Alexandria database"}, "values": {"filled_shells": {"Bi 6s": {"electrons_per_atom": 2.0, "centre_eV": -9.85, "lower_mark_eV": -13.8, "upper_mark_eV": -2.6}, "Bi 6p": {"electrons_per_atom": 1.8, "centre_eV": null, "lower_mark_eV": null, "upper_mark_eV": -3.6}, "In 5s": {"electrons_per_atom": 1.9, "centre_eV": -1.84, "lower_mark_eV": -4.7, "upper_mark_eV": -0.2}, "In 5p": {"electrons_per_atom": 0.7, "centre_eV": null, "lower_mark_eV": null, "upper_mark_eV": -2.4}, "Cl 3p": {"electrons_per_atom": 5.6, "centre_eV": -2.74, "lower_mark_eV": -4.2, "upper_mark_eV": -1.8}}, "shares_within_0.3_eV_of_the_valence_band_top_percent": {"In 5s": 52, "Cl 3p": 40, "Bi 6s": 2, "Sr 4d": 2, "Bi 6p": 1, "the rest": 3}, "shares_within_0.3_eV_of_the_conduction_band_bottom_percent": {"Bi 6p": 53, "In 5p": 17, "Cl 3p": 17, "Sr 4d": 1, "the rest": 12}, "shares_of_the_highest_filled_state_percent": {"Cl 3p": 47, "In 5s": 43, "Bi 6s": 6, "Sr 4d": 1, "the rest": 3}, "shares_of_the_lowest_empty_state_percent": {"Bi 6p": 49, "In 5p": 22, "Cl 3p": 15, "Sr 4d": 1, "the rest": 14}}, "ground_state": {"method": "r²SCAN+rVV10", "program": "our DFT code", "energy_above_hull_meV_per_atom": 109, "magnetic_order": "none"}, "notes_on_the_results": {"notes": ["Part of Bi 6p lies far down, among the s bands, which pull its lower mark down to −15.0 eV, and can pull its centre too, which comes out at −5.56 eV, so neither is given as a value.", "Part of In 5p lies far down, among the s bands, which pull its lower mark down to −15.1 eV, and can pull its centre too, which comes out at −5.64 eV, so neither is given as a value."]}, "run_times": {"this_property": ["Our DFT code, r²SCAN+rVV10 single point with density of states, 2 runs (18 atoms, 48 k-points, 405-point k-mesh for the density of states): 21 to 29 s each on 16 vCPUs.", "Of these, the runs added for the analysis of the shells (methods run: r²SCAN+rVV10) used 5.6 vCPU-minutes.", "Of these, the runs added for the analysis of the band edges (methods run: r²SCAN+rVV10) used 7.7 vCPU-minutes.", "A calculation may also rest on runs that weren't added for it."]}}